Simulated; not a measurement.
{"formula": "Y2Ni15Zn2", "space_group": "R-3m", "property": "orbital make-up of the electronic states", "method": {"name": "r²SCAN, with Löwdin's projections of the states", "program": "our DFT code", "known_error": "In our tests on 61 crystals, our DFT code and VASP agreed within 0.05 eV on a centre and 1 point on a share nine times in ten, but another choice of orbitals often changes a share by 10 to 60% of itself, and typically moves a centre by 0.1 eV, or by 0.3 for an early metal's d and 0.7 for a metal's p."}, "notes": ["Our DFT code projects the states on free atoms' orbitals, made orthogonal by Löwdin's method, and our own script averages over energy, so counts and shares are approximate.", "A shell's centre is the mean energy of the middle 80% of its filled states, over all its element's atoms, and its marks are the means around their 10% and 90% points. Its count includes its share of the bonds, so a formally empty shell has one too.", "In our tests against measurement (in arXiv:1505.05245 and arXiv:2007.11150), r²SCAN put the d states of Zn and Cd 1.6 to 3.2 eV too high.", "Energies are from the Fermi level, and states are counted down to −12 eV, or −17 for Y 4d and Zn 3d. A shell may have gaps between its marks, so its centre is a mean and needn't be a level. Weight in a distant band can pull a mark far out, and the centre too.", "Densities of states are of both spins, and are converged to about 5%, except beside narrow peaks and in dips. Those at the Fermi level are averaged over about 0.1 eV, so beside a steep edge they take in its tail.", "The rest of the states lies in shells that aren't named, such as most elements' outer s, or in no orbital, as between the atoms. Most metals' empty p shells aren't projected on, so their neighbours' counts and shares take in part of that weight.", "The d shell of Y is wide enough to take in part of the neighbours' states, so its weight in the filled states and at the Fermi level can be too high."], "caution": "The crystal's structure or ground state is in some doubt; see the notes after the results.", "structure": {"cell": {"a": 8.253, "c": 12.056}, "sites": [["Y", "6c", 0, 0, 0.3467], ["Ni", "9d", 0.5, 0, 0.5], ["Ni", "18f", 0.297, 0, 0], ["Ni", "18h", 0.1661, 0.8339, 0.1782], ["Zn", "6c", 0, 0, 0.0997]], "relaxed_in": "r²SCAN", "starting_structure": "a calculated one from the Alexandria database"}, "values": {"filled_shells": {"Y 4d": {"electrons_per_atom": 2.3, "centre_eV": -2.85, "lower_mark_eV": -5.2, "upper_mark_eV": -0.9}, "Ni 3d": {"electrons_per_atom": 8.9, "centre_eV": -2.03, "lower_mark_eV": -3.8, "upper_mark_eV": -0.6}, "Zn 3d": {"electrons_per_atom": 10.0, "centre_eV": -7.59, "lower_mark_eV": -7.9, "upper_mark_eV": -7.0}}, "states_at_the_fermi_level_per_eV_per_atom": 0.83, "mean_states_per_eV_per_atom_in_ranges_from_the_fermi_level": {"−1.5 to 0 eV": 1.86, "−0.3 to 0 eV": 1.04, "0 to 0.3 eV": 0.81, "0 to 1.5 eV": 0.59}, "shares_at_the_fermi_level_percent": {"Ni 3d": 84, "Y 4d": 4, "the rest": 12}, "states_at_the_fermi_level_per_eV_per_atom_of_its_element": {"Y 4d": 0.29, "Ni 3d": 0.89, "Zn 3d": 0.011}}, "ground_state": {"method": "r²SCAN", "program": "our DFT code", "energy_above_hull_meV_per_atom": 26, "magnetic_order": "ferromagnetic"}, "notes_on_the_results": {"notes": ["Within 1.5 eV of the Fermi level the density of states, per eV and atom and averaged over about 0.1 eV, is highest (2.73) at −0.95 eV. Within 1.5 eV of the Fermi level it is lowest (0.42) at +0.75 eV.", "The remaining notes are on the crystal's structure and ground state.", "DFT often gives a metal weak moments that the real one lacks, so this one's may not be real."]}, "run_times": {"this_property": ["Our DFT code, r²SCAN single point with density of states (19 atoms, 6×6×6 k-mesh, 11×11×11 k-mesh for the density of states, spin-polarised): 85 s on 16 vCPUs (AMD EPYC)."]}}